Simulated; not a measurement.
{"formula": "Fe5SiB2", "space_group": "I4/mcm", "property": "lattice thermal conductivity", "of": {"temperature_K": 300}, "method": {"name": "the phonons' Boltzmann equation with three-phonon, four-phonon and isotope scattering but none by electrons or spins, and wave-like tunnelling between branches, on forces from r²SCAN", "program": "The DFT code, phono3py 4.13 and FourPhonon 1.3, with our own scripts for the force constants", "known_error": "In our test on six metals, against the lattice's part in published calculations that have the electrons' scattering, three came within 15% and three were about 2 to 4 times too high, and four carbides and nitrides that we checked for their high values were 4 to 9 times too high."}, "notes": ["The crystal is taken as perfectly ordered, and any mixing of its elements on one kind of site, as in a solid solution, would usually lower the conductivity, and greatly if their masses differ widely.", "The conductivity is a mean over directions, for the perfect lattice as it is at 0 K, whether or not that survives to this temperature.", "The force constants were fitted to the forces in 68 randomly displaced supercells, without the long-range forces of Born charges, which need a gap.", "The forces are those of the ferromagnetic state that was calculated, at 0 K. Heat that the spins carry is left out, and so is their scattering of phonons. That scattering would lower the lattice's part, above all where the spins are disordered.", "In r²SCAN the crystal has no gap, or one of under 0.1 eV. Heat that electrons carry, which is most of a good metal's, is left out, and so is their scattering of phonons. In our test, InAs, InSb and black phosphorus, whose calculated gaps are under 0.1 eV, came within 13% of their measured conductivities. Cu, TiC and θ-TaN came within 15% of the lattice's part in published calculations that have that scattering, but W was 4 times as high. Al was about 2 to 3.5 times as high as published even without it. TiN, HfN, TaC and NbC, which were checked for their high values, were 4 to 9 times as high as published lattice parts.", "The strongest bonds set the cubic forces' share, which says little of a loosely held atom.", "The carriers' medians are weighted by the heat that each mode carries, and that of the free path needn't be the product of the other two. These medians follow whichever modes still carry the heat, so more scattering can raise them.", "Branches are counted from the lowest at each wavevector.", "The phonons' mesh has 490 wavevectors, and a listed mode's share of the heat is that of all its equivalent wavevectors together. The modes nearest Γ also stand for the longer waves that the mesh misses, so their shares, and those of the lowest frequencies, depend on the mesh.", "Tunnelling between branches is in the conductivity, and is left out of the shares of the heat and of the medians. Tunnelling isn't calculated again for any figure in grains, with one isotope or without four-phonon scattering.", "The grains' walls are taken to scatter every phonon.", "The heat capacity and the diffusivity too are the vibrations' alone.", "The supercells' electrons are smeared by 0.2 eV, which weakens any anomaly that comes from the Fermi surface.", "Wavevectors q are in the reciprocal axes of the conventional cell.", "The remaining notes are on the crystal's structure and ground state.", "r²SCAN can give a metal moments that are too large, or that the real one lacks, and can choose the wrong order."], "values": {"conductivity_W_per_m_K": 16, "conductivity_by_axis_W_per_m_K": {"a": 16, "b": 16, "c": 16}, "isotopically_pure_conductivity_W_per_m_K": 16, "conductivity_in_100_nm_grains_W_per_m_K": 9.8, "lattice_thermal_diffusivity_mm2_per_s": 4.6, "isochoric_heat_capacity_MJ_per_m3_K": 3.4, "heat_carriers": {"median_free_path_nm": 49, "median_speed_km_per_s": 3.7, "median_lifetime_ps": 14, "percent_of_heat_capacity_that_carries_half_the_heat": 1.3}, "frequency_below_which_heat_is_carried_cm-1": {"50%": 106, "90%": 220}, "percent_of_heat_by_frequency_cm-1": {"0 to 50": 11, "50 to 75": 13, "75 to 100": 23, "100 to 125": 21, "125 to 150": 11, "150 to 175": 4, "175 to 200": 4, "200 to 225": 5, "225 to 250": 5, "over 250": 4}, "percent_of_heat_by_branch": {"1": 22, "2": 21, "3": 33, "4": 3, "5": 1, "6": 1, "7 to 48": 19}, "modes_that_carry_the_most_heat": [{"branch": 3, "at": "q = (1/7, 0, 0)", "equivalent_wavevectors": 4, "frequency_cm-1": 60, "speed_km_per_s": 6.8, "lifetime_ps": 39, "percent_of_heat": 5.2}, {"branch": 3, "at": "q = (1/7, 0, 1/5)", "equivalent_wavevectors": 8, "frequency_cm-1": 79, "speed_km_per_s": 6.9, "lifetime_ps": 22, "percent_of_heat": 4.5}, {"branch": 3, "at": "q = (1/7, 1/7, 1/5)", "equivalent_wavevectors": 8, "frequency_cm-1": 100, "speed_km_per_s": 6.4, "lifetime_ps": 25, "percent_of_heat": 4.0}, {"branch": 3, "at": "q = (1/7, 0, 2/5)", "equivalent_wavevectors": 8, "frequency_cm-1": 107, "speed_km_per_s": 5.8, "lifetime_ps": 24, "percent_of_heat": 2.7}, {"branch": 3, "at": "q = (1/7, 1/7, 0)", "equivalent_wavevectors": 4, "frequency_cm-1": 87, "speed_km_per_s": 6.7, "lifetime_ps": 24, "percent_of_heat": 2.5}, {"branch": 3, "at": "q = (0, 0, 1/5)", "equivalent_wavevectors": 2, "frequency_cm-1": 42, "speed_km_per_s": 6.5, "lifetime_ps": 53, "percent_of_heat": 2.1}, {"branch": 1, "at": "q = (1/7, 0, 1/5)", "equivalent_wavevectors": 8, "frequency_cm-1": 40, "speed_km_per_s": 3.8, "lifetime_ps": 32, "percent_of_heat": 2.1}, {"branch": 2, "at": "q = (1/7, 0, 0)", "equivalent_wavevectors": 4, "frequency_cm-1": 40, "speed_km_per_s": 4.6, "lifetime_ps": 26, "percent_of_heat": 1.6}], "heat_capacity_weighted_anharmonic_linewidth_percent_of_frequency": 0.57, "cubic_forces_at_classical_thermal_displacements_percent_of_harmonic": 14, "four_phonon_percent_of_heat_carrying_phonons_scattering": 5, "tunnelling_percent_of_conductivity": 2}, "structure": {"cell": {"a": 5.549, "c": 10.262}, "sites": [["Fe", "4c", 0, 0, 0], ["Fe", "16l", 0.1683, 0.6683, 0.1381], ["Si", "4a", 0, 0, 0.25], ["B", "8h", 0.3825, 0.8825, 0]], "relaxed_in": "r²SCAN", "starting_structure": "a calculated one from the Materials Project"}, "ground_state": {"method": "r²SCAN", "program": "dft", "energy_above_hull_meV_per_atom": 0, "magnetic_order": "ferromagnetic"}, "notes_on_the_results": {"notes": ["The conductivity would be 5% higher without four-phonon scattering, and unchanged in the relaxation-time approximation.", "Our own correction for the longest sound waves, which phono3py's mesh samples poorly, gives 12% of the conductivity.", "A separate calculation of its harmonic spectrum, by frozen waves, found no imaginary mode at its own wavevectors."]}, "run_times": {"this_property": ["Drawing of randomly displaced supercells: 2 s on 4 vCPUs (AMD EPYC).", "r²SCAN single point, 72 runs (spin-polarised): from 2.4 min (48 atoms, 45 k-points) to 97 min (80 atoms, 72 k-points) on 16 vCPUs, summing to 12 h.", "phono3py and FourPhonon, phonon Boltzmann transport with three-phonon scattering and randomly sampled four-phonon processes, after a fit of force constants to given forces (16 atoms, 490 three-phonon q-points): 4.4 min on 16 vCPUs (AMD EPYC).", "Together these used 191 vCPU-hours."]}}